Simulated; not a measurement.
{"formula": "Rb2CePmSe4", "space_group": "P2/m", "property": "relaxed structure and formation energy", "method": {"name": "r²SCAN+rVV10", "program": "our DFT code"}, "notes": ["A learned potential took the relaxation's first steps, and DFT finished it. No distortion of lower symmetry was looked for, except any that an order of spins or orbitals brings, so the crystal may be unstable against one.", "The hull is built from a list of measured and predicted phases of these elements, in the same method. Most of those were relaxed by a learned potential and then loosely by DFT, which in a few left the potential's cell as it was.", "The density takes Pm's mass number as 145.", "A label such as Rb1 counts that element's sites, in the structure's order.", "The formation energy is relative to bcc Rb, fcc Ce, double hcp Pm and trigonal Se.", "Our list of phases has no other structure of this formula, so none was compared.", "Pm is calculated as trivalent, with its 4f electrons held in the core, so their moment and levels are left out. Its PAW file is pslibrary's, regenerated with an added f projector that was set by agreement with VASP.", "Holding 4f in the core leaves false steps in formation energy from one lanthanide to the next. The energy above the hull mostly cancels these steps. r²SCAN leaves the 4f electron of trivalent Ce at the Fermi level, which can make an insulator a metal. A partly filled 4f shell has several states in r²SCAN, and a calculation can end in one that is up to 0.1 eV per atom above the lowest. A frozen 4f shell overstates the lanthanides' contraction. In our r²SCAN tests against measured cells, insulators' volumes were typically 2% too large with Pr or Nd and 1 to 2% too small with Dy to Tm, against 0.5% too large with Y, La or Lu.", "Promethium has no stable isotope, so this crystal is radioactive.", "Its gap is called direct or indirect in the zone of the magnetic cell, which is twice as large as the crystal's primitive cell and folds its bands.", "r²SCAN+rVV10 can choose the wrong magnetic order, or give one to a crystal that really has none.", "The moment on Ce is the spin alone, without the orbital moment, which opposes the spin and is usually larger."], "caution": "Some of these results are doubtful; see the notes after them.", "values": {"formation_energy_eV_per_atom": -2.023, "energy_above_hull_meV_per_atom": 0, "band_gap_eV": 0.92, "gap_is_direct": true, "least_direct_gap_eV": 0.92, "density_g_per_cm3": 4.96, "volume_Å3_per_atom": 32.32, "magnetic_order_without_the_4f_moments_of_Pm": "antiferromagnetic", "kind_of_order_is_decided_in_this_method": false, "net_moment_without_the_4f_moments_of_Pm_μB_per_formula_unit": 0.0, "dimensions_of_bonding": 3, "is_polar": false, "nearest_neighbours_Å": {"Pm–Se": 2.96, "Ce–Se": 2.99, "Rb–Se": 3.42}, "neighbours": {"Rb1": "6 Se at 3.45 Å [RbSe₆ octahedron, angles 78 to 102°]", "Rb2": "6 Se (2 at 3.42 and 4 at 3.43 Å) [RbSe₆ octahedron, angles 78 to 102°]", "Ce": "6 Se at 2.99 Å [CeSe₆ octahedron, angles 86 to 94°]", "Pm": "6 Se (2 at 2.96 and 4 at 2.97 Å) [PmSe₆ octahedron, angles 86 to 94°]", "Se1": "1 Pm at 2.96 Å, 2 Ce at 2.99 Å and 3 Rb (2 at 3.43 and 1 at 3.45 Å)", "Se2": "2 Pm at 2.97 Å, 1 Ce at 2.99 Å and 3 Rb (1 at 3.42 and 2 at 3.45 Å)"}, "lowest_mixture_of_other_formulas": [{"formula": "RbCeSe2", "space_group": "R-3m", "share_of_atoms": 0.5, "formation_energy_eV_per_atom": -2.017, "structure_is_from": "the Materials Project"}, {"formula": "RbPmSe2", "space_group": "R-3m", "share_of_atoms": 0.5, "formation_energy_eV_per_atom": -2.03, "structure_is_by_analogy": true}], "energy_above_that_mixture_meV_per_atom": 0}, "structure": {"cell": {"a": 7.533, "b": 4.348, "c": 8.282, "beta": 107.63}, "sites": [["Rb", "1a", 0, 0, 0], ["Rb", "1e", 0.5, 0.5, 0], ["Ce", "1f", 0, 0.5, 0.5], ["Pm", "1g", 0.5, 0, 0.5], ["Se", "2m", 0.2374, 0, 0.703], ["Se", "2n", 0.2688, 0.5, 0.2977]], "relaxed_in": "r²SCAN+rVV10", "before_relaxation": {"source": "a calculated one from the Alexandria database", "space_group": "P2/m", "cell": {"a": 7.591, "b": 4.385, "c": 8.388, "beta": 107.54}, "sites": [["Rb", "1a", 0, 0, 0], ["Rb", "1e", 0.5, 0.5, 0], ["Ce", "1f", 0, 0.5, 0.5], ["Pm", "1g", 0.5, 0, 0.5], ["Se", "2m", 0.2351, 0, 0.6997], ["Se", "2n", 0.2688, 0.5, 0.3004]]}}, "notes_on_the_results": {"notes": ["Through its 6 Se, Ce shares edges with 2 Ce and 4 Pm. Through its 6 Se, Pm shares edges with 4 Ce and 2 Pm. That count leaves out Rb.", "The magnetic order is undecided, since the lowest states are too close to rank with confidence.", "The gap depends on the order: in r²SCAN+rVV10 and on the same k-points, another state, with a net moment of 1.0 μB per formula unit, has a gap that is 0.05 eV narrower.", "Beside the open 4f shell of trivalent Ce, the gap in r²SCAN+rVV10 usually opens at the 4f levels, and one of this size was typically a third of HSE06's in our tests."], "on_the_method": {"known_error": "On compounds with a large volume per atom in our tests, it missed measured formation enthalpies by 0.06 eV per atom and volumes by 1.7% on average. Its competing phases and elements may have used any of our builds. Put on one zero, their energies agreed within 0.13 meV per atom in nine of ten, but about one magnetic run in fifty ended in another state."}}, "run_times": {"relaxation_and_ground_state": ["The learned potential PET-OMat, first guess at the structure, which DFT may not use (8 atoms): 7 s on 4 vCPUs (Intel Xeon).", "Our DFT code, r²SCAN+rVV10 single point, 7 runs (8 atoms, spin-polarised): from 17 s (48 k-points, light settings) to 36 s (36 k-points) on 4 vCPUs (AMD EPYC), summing to 2.6 min.", "Our DFT code, r²SCAN+rVV10 single point, 10 runs (spin-polarised): from 11 s (16 atoms, 24 k-points, light settings) to 78 s (8 atoms, 192 k-points) on 16 vCPUs, summing to 4.4 min.", "Our DFT code, r²SCAN+rVV10 relaxation (8 atoms, 72 k-points, spin-polarised, 6 steps): 47 s on 16 vCPUs (AMD EPYC).", "Our DFT code, r²SCAN+rVV10 single point (8 atoms, 50 k-points, light settings): 5 s on 4 vCPUs (AMD EPYC).", "Our DFT code, r²SCAN+rVV10 single point with band energies, 2 runs (16 atoms, 72 k-points, spin-polarised): 64 s (bands at 36 k-points) and 1.8 min (bands at 108 k-points) on 16 vCPUs (Intel Xeon).", "Together these used 2.3 vCPU-hours."]}}